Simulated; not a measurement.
{"subject": "Diffusion of Te along the Σ3 (111)[1-10] symmetric tilt boundary of Mo (bcc)", "series": ["Solutes and the host's own atoms diffusing along the Σ3 (111)[1-10] symmetric tilt boundary of Mo (bcc), in which the moving element changes", "Diffusion of Te along grain boundaries of Mo (bcc), in which the boundary changes", "Diffusion of Te along the Σ3 (111)[1-10] symmetric tilt boundary of metals, in which the host changes"], "method": "Plane-wave PAW r²SCAN, at a cutoff of 450 eV, with no spin–orbit coupling, zero-point energy, tunnelling or entropy. The periodic cell has 120 sites and one defect, 8.9 Å from its images. Its size is fixed, as are the atoms at its second boundary, 13.9 Å away. The perfect crystal's cell has 128 sites, and meshes that are about as dense. A learned potential proposed the defect's forms and the hops between them, some of several atoms at once, within about 4.5 Å of the boundary. An optimiser of ours then relaxed on r²SCAN's forces the forms that might be lowest, and the forms and saddles of the lowest routes, aiming at 0.03 eV/Å, on 6 k-points and with a Gaussian smearing of 0.25 eV. Those runs had no spin. It passed by those of the host's hops that the potential, corrected by the case's DFT results, put about 0.3 eV or more under their route's top. For some lesser hop it found only a path that stays under the route's top, and no saddle. Hops in which atoms pass from site to site in a ring round the cell were left out. Each relaxed hop was traced from end to end, in steps that move no atom by more than about 1 Å, so a short one may have no points but its ends and its top. No frequencies were calculated. Each energy is a single point on 30 k-points, with a search for lower electronic states, extrapolated from a smearing of 0.15 eV. There the program solves a few k-points and interpolates to the rest, and the search's trials take a coarser mesh. The other methods are such single points on r²SCAN's deciding structures, on 30 k-points, scaled to their own volume of Mo: PBEsol (300 eV, lengths × 0.9932) and RPBE (300 eV, lengths × 1.008). Lengths, charges and moments are r²SCAN's. A route is a chain of hops that carries Te on without end, at least partly along the named direction, and its migration barrier is its highest point over that defect's lowest form. A guest and its vacancy or extra atom travel together, within about half the cell's width, so routes on which they part are left out. Each activation energy counts from the lowest state in its own cell, so where the boundary binds the mover it can have a higher one than the crystal and still carry more. An activation energy adds the cost of forming that defect from the lowest state of Te in the same cell, with the host's atoms taken from or given to the perfect crystal.", "known_errors": "In random cases without a gap, a second search, twice as hard and on another potential, changed the easiest direction's value by 0.03 eV on average (2% of the mean value), and by over 0.1 eV in 4 of 32, and the other direction's by 0.02 eV on average (1% of the mean value), and by over 0.1 eV in 3 of 32. In tests, mostly of metals' grain boundaries, a new search in a cell of about twice the area changed the easiest direction's value by 0.15 eV on average (8% of the mean value), and by over 0.1 eV in 7 of 12, and the other direction's by 0.13 eV on average (6% of the mean value), and by over 0.1 eV in 3 of 11. One ordered boundary or interface at 0 K isn't a real one, which is more disordered and has many routes.", "lab_check": "This sort missed its lab check, of activation energies in metals. Differences between guests in one metal were off by 0.41 eV, or 148% of their measured size. Differences between metals' self-diffusion were off by 0.50 eV, or 54% of their measured size. Most guests' measurements are of the triple product, which includes segregation, and were compared with the route's top over the guest in the perfect crystal. The median of three of our higher-energy boundaries stood for a polycrystal. Each was taken in its easiest direction, though a real polycrystal needs the harder ones too.", "clean_boundary": {"method": "r²SCAN", "crystal": "bcc", "sigma": 3, "disorientation_deg": 60.0, "energy_J_m2": 2.026, "excess_volume_A": 0.26, "work_of_separation_J_m2": 4.41, "roomiest_hole_radius_A": 2.1, "roomiest_hole_radius_in_the_bulk_A": 1.76, "repeat_in_coincidence_cells": 1, "found_by": "A search of 2,861 trials on interatomic potentials, ranked by the learned PET-MAD, varied the grains' slide, the boundary's number of atoms and its repeat, at the crystal's composition. r²SCAN relaxed the lowest candidates, and this is the lowest of those that ended soundly, or the simplest that ties with it. Another form lies within 3% of its energy."}, "in_the_perfect_crystal": [{"defect": "Te on a site", "searched": {"PET-MAD": {"starts": 5, "forms": 1}, "r²SCAN": {"forms": 1}}, "forms": [{"form": "A", "Te": {"neighbours_A": {"Mo": [2.79, 2.79, 2.79, 2.79, 2.79, 2.79, 2.79, 2.79, 3.17, 3.17, 3.17, 3.17, 3.17, 3.17]}, "next_atom_beyond_those_A": 4.47, "Voronoi_volume_A3": 16.5, "from_the_nearest_Mo_site_A": 0.0, "Bader_charge_e": -0.68}, "over_the_lowest_form_eV": {"r²SCAN": 0.0}}], "lowest_form_over_the_lowest_state_of_Te_here_eV": {"r²SCAN": 0.0, "PBEsol": 0.0, "RPBE": 0.0}}, {"defect": "Te in place of Mo, with one Mo vacancy", "searched": {"PET-MAD": {"starts": 25, "forms": 6, "paths": 15}, "r²SCAN": {"forms": 2, "paths": 2, "further_tops_looked_at": 1}}, "forms": [{"form": "A", "Te": {"neighbours_A": {"Mo": [2.73, 2.73, 2.73, 2.88, 2.88, 2.89, 3.0, 3.0, 3.01, 3.01, 3.33, 3.33, 3.34]}, "next_atom_beyond_those_A": 4.21, "Voronoi_volume_A3": 18.7, "from_the_nearest_Mo_site_A": 0.29, "Bader_charge_e": -0.63}, "emptiest_Mo_site_before_it_was_emptied": {"neighbours_A": {"Mo": [2.73, 2.73, 2.73, 2.73, 2.73, 2.73, 2.73, 2.73, 3.15, 3.15, 3.15, 3.15, 3.15, 3.15]}, "next_atom_beyond_those_A": 4.46, "Voronoi_volume_A3": 15.6}, "nearest_atom_to_that_site_now_A": 2.43, "Te_to_that_A": 2.43, "over_the_lowest_form_eV": {"r²SCAN": 0.0}}, {"form": "B", "Te": {"neighbours_A": {"Mo": [2.76, 2.76, 2.76, 2.76, 2.82, 2.82, 2.82, 2.82, 3.16, 3.16, 3.16, 3.17, 3.26]}, "next_atom_beyond_those_A": 4.39, "Voronoi_volume_A3": 17.0, "from_the_nearest_Mo_site_A": 0.08, "Bader_charge_e": -0.71}, "emptiest_Mo_site_before_it_was_emptied": {"neighbours_A": {"Mo": [2.73, 2.73, 2.73, 2.73, 2.73, 2.73, 2.73, 2.73, 3.15, 3.15, 3.15, 3.15, 3.15, 3.15]}, "next_atom_beyond_those_A": 4.46, "Voronoi_volume_A3": 15.6}, "nearest_atom_to_that_site_now_A": 2.7, "Te_to_that_A": 3.07, "over_the_lowest_form_eV": {"r²SCAN": 0.56}}], "lowest_form_over_the_lowest_state_of_Te_here_eV": {"r²SCAN": 2.15, "PBEsol": 2.14, "RPBE": 1.92}, "main_hops": [{"hop": 1, "between_forms": ["A", "A"], "atoms_that_move_A": [["Te", 2.14]], "Te_at_the_top": {"neighbours_A": {"Mo": [2.71, 2.71, 2.71, 2.71, 2.71, 2.71]}, "next_atom_beyond_those_A": 3.43, "Voronoi_volume_A3": 20.2, "Bader_charge_e": -0.52}, "top_over_its_two_ends_eV": {"r²SCAN": [0.62, 0.62]}, "top_over_the_lowest_form_eV": {"r²SCAN": 0.62}}, {"hop": 2, "between_forms": ["A", "B"], "atoms_that_move_A": [["Mo", 2.78]], "Mo_at_the_top": {"neighbours_A": {"Mo": [2.61, 2.63, 2.63, 2.78, 2.78], "Te": [2.7]}, "next_atom_beyond_those_A": 3.2, "Voronoi_volume_A3": 19.5, "Bader_charge_e": 0.15}, "top_over_its_two_ends_eV": {"r²SCAN": [1.94, 1.38]}, "top_over_the_lowest_form_eV": {"r²SCAN": 1.94}}], "lowest_route_in_any_direction": {"hops_in_a_repeat": 5, "repeat_A": 2.74, "highest_hop": 2, "migration_barrier_eV": {"r²SCAN": 1.94, "PBEsol": 1.8, "RPBE": 1.73}}}, {"defect": "Te as an interstitial, or on a site beside an interstitial Mo atom", "not_calculated": "The learned potential put this defect's forms, and any routes that it found, over 1 eV above another's."}], "at_the_boundary": [{"defect": "Te on a site", "searched": {"PET-MAD": {"starts": 25, "forms": 9}, "r²SCAN": {"forms": 4}}, "forms": [{"form": "A", "Te": {"height_A": 0.0, "neighbours_A": {"Mo": [2.83, 2.83, 2.88, 2.89, 2.89, 2.9, 2.94, 2.96, 3.19, 3.2, 3.27, 3.29, 3.35, 3.36]}, "next_atom_beyond_those_A": 4.45, "Voronoi_volume_A3": 19.2, "from_the_nearest_Mo_site_A": 0.01, "Bader_charge_e": -0.59}, "over_the_lowest_form_eV": {"r²SCAN": 0.0}}], "lowest_form_over_the_lowest_state_of_Te_here_eV": {"r²SCAN": 0.0, "PBEsol": 0.0, "RPBE": 0.0}}, {"defect": "Te in place of Mo, with one Mo vacancy", "searched": {"PET-MAD": {"starts": 261, "forms": 261, "paths": 545}, "r²SCAN": {"forms": 27, "paths": 8}}, "forms": [{"form": "A", "Te": {"height_A": 1.43, "neighbours_A": {"Mo": [2.77, 2.78, 2.8, 2.82, 2.87, 2.89, 2.95, 2.99]}, "next_atom_beyond_those_A": 3.29, "Voronoi_volume_A3": 19.7, "from_the_nearest_Mo_site_A": 0.77, "Bader_charge_e": -0.59}, "emptiest_Mo_site_before_it_was_emptied": {"height_A": 1.22, "neighbours_A": {"Mo": [2.44, 2.57, 2.66, 2.67, 2.67, 2.74, 2.83, 2.96, 3.05, 3.05, 3.05]}, "next_atom_beyond_those_A": 3.89, "Voronoi_volume_A3": 15.4}, "nearest_atom_to_that_site_now_A": 2.01, "Te_to_that_A": 2.01, "host_atoms_well_off_their_sites": 3, "over_the_lowest_form_eV": {"r²SCAN": 0.0}}, {"form": "B", "Te": {"height_A": 1.37, "neighbours_A": {"Mo": [2.73, 2.74, 2.82, 2.84, 2.85, 2.88, 2.88, 2.9]}, "next_atom_beyond_those_A": 3.39, "Voronoi_volume_A3": 19.4, "from_the_nearest_Mo_site_A": 1.01, "Bader_charge_e": -0.62}, "emptiest_Mo_site_before_it_was_emptied": {"height_A": 1.22, "neighbours_A": {"Mo": [2.44, 2.57, 2.66, 2.67, 2.67, 2.74, 2.83, 2.96, 3.05, 3.05, 3.05]}, "next_atom_beyond_those_A": 3.89, "Voronoi_volume_A3": 15.4}, "nearest_atom_to_that_site_now_A": 1.75, "Te_to_that_A": 1.75, "host_atoms_well_off_their_sites": 1, "over_the_lowest_form_eV": {"r²SCAN": 0.06}}, {"form": "C", "Te": {"height_A": 1.39, "neighbours_A": {"Mo": [2.73, 2.75, 2.8, 2.82, 2.85, 2.87, 2.87, 2.91]}, "next_atom_beyond_those_A": 3.37, "Voronoi_volume_A3": 19.4, "from_the_nearest_Mo_site_A": 0.92, "Bader_charge_e": -0.61}, "emptiest_Mo_site_before_it_was_emptied": {"height_A": 1.22, "neighbours_A": {"Mo": [2.44, 2.57, 2.66, 2.67, 2.67, 2.74, 2.83, 2.96, 3.05, 3.05, 3.05]}, "next_atom_beyond_those_A": 3.89, "Voronoi_volume_A3": 15.4}, "nearest_atom_to_that_site_now_A": 1.83, "Te_to_that_A": 1.83, "host_atoms_well_off_their_sites": 1, "over_the_lowest_form_eV": {"r²SCAN": 0.08}}, {"form": "D", "Te": {"height_A": 1.32, "neighbours_A": {"Mo": [2.77, 2.78, 2.79, 2.81, 2.87, 2.88, 2.92, 2.95]}, "next_atom_beyond_those_A": 3.3, "Voronoi_volume_A3": 19.6, "from_the_nearest_Mo_site_A": 1.05, "Bader_charge_e": -0.61}, "emptiest_Mo_site_before_it_was_emptied": {"height_A": 1.22, "neighbours_A": {"Mo": [2.44, 2.57, 2.66, 2.67, 2.67, 2.74, 2.83, 2.96, 3.05, 3.05, 3.05]}, "next_atom_beyond_those_A": 3.89, "Voronoi_volume_A3": 15.4}, "nearest_atom_to_that_site_now_A": 1.7, "Te_to_that_A": 1.7, "over_the_lowest_form_eV": {"r²SCAN": 0.15}}, {"form": "E", "Te": {"height_A": 1.66, "neighbours_A": {"Mo": [2.71, 2.73, 2.73, 2.88, 2.9, 2.93, 2.97, 2.99, 3.08, 3.19, 3.33, 3.35, 3.36]}, "next_atom_beyond_those_A": 3.64, "Voronoi_volume_A3": 18.2, "from_the_nearest_Mo_site_A": 0.27, "Bader_charge_e": -0.56}, "emptiest_Mo_site_before_it_was_emptied": {"height_A": 1.22, "neighbours_A": {"Mo": [2.44, 2.57, 2.66, 2.67, 2.67, 2.74, 2.83, 2.96, 3.05, 3.05, 3.05]}, "next_atom_beyond_those_A": 3.89, "Voronoi_volume_A3": 15.4}, "nearest_atom_to_that_site_now_A": 1.93, "Te_to_that_A": 5.13, "over_the_lowest_form_eV": {"r²SCAN": 0.73}}, {"form": "F", "Te": {"height_A": 1.28, "neighbours_A": {"Mo": [2.77, 2.8, 2.82, 2.84, 2.85, 3.01, 3.08, 3.14, 3.18, 3.25, 3.27, 3.46]}, "next_atom_beyond_those_A": 3.59, "Voronoi_volume_A3": 19.6, "from_the_nearest_Mo_site_A": 0.95, "Bader_charge_e": -0.52}, "emptiest_Mo_site_before_it_was_emptied": {"height_A": 1.22, "neighbours_A": {"Mo": [2.44, 2.57, 2.66, 2.67, 2.67, 2.74, 2.83, 2.96, 3.05, 3.05, 3.05]}, "next_atom_beyond_those_A": 3.89, "Voronoi_volume_A3": 15.4}, "nearest_atom_to_that_site_now_A": 1.67, "Te_to_that_A": 1.86, "host_atoms_well_off_their_sites": 2, "over_the_lowest_form_eV": {"r²SCAN": 1.12}}], "lowest_form_over_the_lowest_state_of_Te_here_eV": {"r²SCAN": 0.67, "PBEsol": 0.5, "RPBE": 0.52}, "main_hops": [{"hop": 1, "between_forms": ["F", "C"], "atoms_that_move_A": [["Mo", 2.04], ["Mo", 1.69], ["Te", 1.25], ["Mo", 0.81]], "Te_at_the_top": {"height_A": 1.38, "neighbours_A": {"Mo": [2.76, 2.81, 2.81, 2.84, 2.91, 3.06, 3.13, 3.17, 3.28, 3.33, 3.33, 3.35, 3.39]}, "next_atom_beyond_those_A": 3.65, "Voronoi_volume_A3": 19.9, "Bader_charge_e": -0.5}, "top": "A saddle that converged only to 0.20 eV/Å.", "top_over_its_two_ends_eV": {"r²SCAN": [0.11, 1.15]}, "top_over_the_lowest_form_eV": {"r²SCAN": 1.24}}, {"hop": 2, "between_forms": ["E", "one that isn't listed"], "atoms_that_move_A": [["Mo", 2.51], ["Mo", 2.43], ["Te", 0.9]], "Te_at_the_top": {"height_A": 1.54, "neighbours_A": {"Mo": [2.71, 2.82, 2.83, 2.89, 2.9, 2.92, 2.96, 3.1, 3.11, 3.16, 3.42, 3.45]}, "next_atom_beyond_those_A": 3.45, "Voronoi_volume_A3": 18.7, "Bader_charge_e": -0.56}, "top_over_the_lowest_form_eV": {"r²SCAN": 1.44}}, {"hop": 3, "between_forms": ["E", "F"], "atoms_that_move_A": [["Mo", 1.68], ["Mo", 1.56]], "Mo_at_the_top": {"height_A": 1.38, "neighbours_A": {"Mo": [2.6, 2.61, 2.7, 2.75, 2.75, 2.81, 2.92, 2.94]}, "next_atom_beyond_those_A": 3.35, "Voronoi_volume_A3": 17.9, "Bader_charge_e": 0.07}, "top_over_its_two_ends_eV": {"r²SCAN": [0.75, 0.35]}, "top_over_the_lowest_form_eV": {"r²SCAN": 1.48}}, {"hop": 4, "between_forms": ["E", "D"], "atoms_that_move_A": [["Mo", 2.46], ["Mo", 2.4], ["Te", 0.89]], "Te_at_the_top": {"height_A": 1.55, "neighbours_A": {"Mo": [2.73, 2.77, 2.88, 2.88, 2.94, 2.98, 2.99, 3.0, 3.06, 3.1, 3.36, 3.42]}, "next_atom_beyond_those_A": 3.51, "Voronoi_volume_A3": 18.7, "Bader_charge_e": -0.56}, "top_over_its_two_ends_eV": {"r²SCAN": [0.76, 1.34]}, "top_over_the_lowest_form_eV": {"r²SCAN": 1.49}}], "lowest_route_along_[1-10]": {"hops_in_a_repeat": 13, "repeat_A": {"[1-10]": 2.23, "[11-2]": 3.86}, "highest_hop": 4, "migration_barrier_eV": {"r²SCAN": 1.49, "PBEsol": 1.35, "RPBE": 1.33}}, "lowest_route_along_[11-2]": {"hops_in_a_repeat": 13, "repeat_A": {"[1-10]": 2.23, "[11-2]": 3.86}, "highest_hop": 4, "migration_barrier_eV": {"r²SCAN": 1.49, "PBEsol": 1.35, "RPBE": 1.33}}}, {"defect": "Te as an interstitial, or on a site beside an interstitial Mo atom", "searched": {"PET-MAD": {"starts": 208, "forms": 34, "paths": 380}, "r²SCAN": {"forms": 4, "paths": 6}}, "forms": [{"form": "A", "Te": {"height_A": 0.0, "neighbours_A": {"Mo": [2.71, 2.73, 2.74, 2.94, 2.95, 2.96, 2.99, 3.06, 3.11, 3.13, 3.14, 3.27, 3.3]}, "next_atom_beyond_those_A": 3.67, "Voronoi_volume_A3": 18.6, "from_the_nearest_Mo_site_A": 0.24, "Bader_charge_e": -0.59}, "Mo_atom_farthest_off_a_site": {"height_A": 0.01, "neighbours_A": {"Mo": [2.34, 2.35, 2.64, 2.64, 2.81, 2.82, 2.94, 2.95, 2.95, 2.96], "Te": [2.71]}, "next_atom_beyond_those_A": 3.87, "Voronoi_volume_A3": 14.3, "from_the_nearest_Mo_site_A": 1.92}, "Te_to_that_A": 2.71, "host_atoms_well_off_their_sites": 1, "over_the_lowest_form_eV": {"r²SCAN": 0.0}}, {"form": "B", "Te": {"height_A": 0.03, "neighbours_A": {"Mo": [2.71, 2.71, 2.75, 2.94, 2.95, 2.99, 3.0, 3.01, 3.14, 3.14, 3.18, 3.23, 3.28]}, "next_atom_beyond_those_A": 3.61, "Voronoi_volume_A3": 18.6, "from_the_nearest_Mo_site_A": 0.25, "Bader_charge_e": -0.59}, "Mo_atom_farthest_off_a_site": {"height_A": 0.02, "neighbours_A": {"Mo": [2.34, 2.35, 2.64, 2.64, 2.82, 2.86, 2.89, 2.94, 2.95, 2.99], "Te": [2.71]}, "next_atom_beyond_those_A": 3.8, "Voronoi_volume_A3": 14.3, "from_the_nearest_Mo_site_A": 1.91}, "Te_to_that_A": 2.71, "host_atoms_well_off_their_sites": 1, "over_the_lowest_form_eV": {"r²SCAN": 0.02}}, {"form": "C", "Te": {"height_A": 0.05, "neighbours_A": {"Mo": [2.71, 2.71, 2.76, 2.94, 2.95, 2.98, 3.01, 3.03, 3.11, 3.17, 3.19, 3.23, 3.25]}, "next_atom_beyond_those_A": 3.6, "Voronoi_volume_A3": 18.6, "from_the_nearest_Mo_site_A": 0.25, "Bader_charge_e": -0.59}, "Mo_atom_farthest_off_a_site": {"height_A": 0.01, "neighbours_A": {"Mo": [2.34, 2.35, 2.64, 2.64, 2.83, 2.87, 2.88, 2.93, 2.94, 3.0], "Te": [2.71]}, "next_atom_beyond_those_A": 3.8, "Voronoi_volume_A3": 14.3, "from_the_nearest_Mo_site_A": 1.91}, "Te_to_that_A": 2.71, "host_atoms_well_off_their_sites": 1, "over_the_lowest_form_eV": {"r²SCAN": 0.03}}, {"form": "D", "Te": {"height_A": 0.01, "neighbours_A": {"Mo": [2.46, 2.46, 2.77, 2.77, 2.78, 2.83, 2.84, 2.87, 2.88, 2.95, 2.96]}, "next_atom_beyond_those_A": 3.88, "Voronoi_volume_A3": 15.3, "from_the_nearest_Mo_site_A": 1.92, "Bader_charge_e": -0.66}, "over_the_lowest_form_eV": {"r²SCAN": 0.65}}], "lowest_form_over_the_lowest_state_of_Te_here_eV": {"r²SCAN": 1.26, "PBEsol": 1.21, "RPBE": 1.17}, "main_hops": [{"hop": 1, "between_forms": ["D", "B"], "atoms_that_move_A": [["Te", 2.42], ["Mo", 2.36]], "Te_at_the_top": {"height_A": 0.03, "neighbours_A": {"Mo": [2.49, 2.5, 2.65, 2.67, 2.69, 2.73, 2.83, 2.98, 3.03]}, "next_atom_beyond_those_A": 3.41, "Voronoi_volume_A3": 16.0, "Bader_charge_e": -0.65}, "top_over_its_two_ends_eV": {"r²SCAN": [0.52, 1.15]}, "top_over_the_lowest_form_eV": {"r²SCAN": 1.17}}, {"hop": 2, "between_forms": ["D", "C"], "atoms_that_move_A": [["Te", 2.43], ["Mo", 2.36]], "Te_at_the_top": {"height_A": 0.04, "neighbours_A": {"Mo": [2.49, 2.5, 2.66, 2.67, 2.7, 2.73, 2.84, 2.98, 3.02]}, "next_atom_beyond_those_A": 3.42, "Voronoi_volume_A3": 16.0, "Bader_charge_e": -0.65}, "top_over_its_two_ends_eV": {"r²SCAN": [0.52, 1.15]}, "top_over_the_lowest_form_eV": {"r²SCAN": 1.17}}, {"hop": 3, "between_forms": ["D", "C"], "atoms_that_move_A": [["Te", 2.49], ["Mo", 2.37]], "Te_at_the_top": {"height_A": 0.02, "neighbours_A": {"Mo": [2.49, 2.5, 2.65, 2.66, 2.72, 2.73, 2.83, 2.97, 3.01]}, "next_atom_beyond_those_A": 3.46, "Voronoi_volume_A3": 16.0, "Bader_charge_e": -0.66}, "top_over_its_two_ends_eV": {"r²SCAN": [0.54, 1.17]}, "top_over_the_lowest_form_eV": {"r²SCAN": 1.2}}, {"hop": 4, "between_forms": ["D", "B"], "atoms_that_move_A": [["Te", 2.51], ["Mo", 2.38]], "Te_at_the_top": {"height_A": 0.0, "neighbours_A": {"Mo": [2.49, 2.5, 2.65, 2.65, 2.72, 2.74, 2.82, 2.98, 3.02]}, "next_atom_beyond_those_A": 3.49, "Voronoi_volume_A3": 16.0, "Bader_charge_e": -0.66}, "top_over_its_two_ends_eV": {"r²SCAN": [0.55, 1.18]}, "top_over_the_lowest_form_eV": {"r²SCAN": 1.21}}], "lowest_route_along_[1-10]": {"hops_in_a_repeat": 2, "repeat_A": {"[1-10]": 4.46, "[11-2]": 0.0}, "highest_hop": 3, "migration_barrier_eV": {"r²SCAN": 1.2, "PBEsol": 1.22, "RPBE": 1.09}}, "lowest_route_along_[11-2]": {"hops_in_a_repeat": 2, "repeat_A": {"[1-10]": 2.23, "[11-2]": 3.86}, "highest_hop": 4, "migration_barrier_eV": {"r²SCAN": 1.21, "PBEsol": 1.23, "RPBE": 1.09}}}], "result": {"in the perfect crystal": {"carried_in_r²SCAN_by": "Te in place of Mo, with one Mo vacancy", "activation_energy_eV": {"r²SCAN": 4.08, "PBEsol": 3.94, "RPBE": 3.65}}, "along [1-10]": {"carried_in_r²SCAN_by": "Te in place of Mo, with one Mo vacancy", "activation_energy_eV": {"r²SCAN": 2.15, "PBEsol": 1.85, "RPBE": 1.85}}, "along [11-2]": {"carried_in_r²SCAN_by": "Te in place of Mo, with one Mo vacancy", "activation_energy_eV": {"r²SCAN": 2.15, "PBEsol": 1.85, "RPBE": 1.85}}, "segregation_energy_eV_negative_if_bound": {"r²SCAN": -1.38, "PBEsol": -1.17, "RPBE": -1.26}, "easiest_top_over_the_lowest_state_in_the_perfect_crystal_eV": {"r²SCAN": 0.77, "PBEsol": 0.68, "RPBE": 0.59}, "easiest_direction_less_the_perfect_crystal_eV": {"r²SCAN": -1.93, "PBEsol": -2.09, "RPBE": -1.8}, "agreement": "The methods agree on the sign. In r²SCAN, PBEsol and RPBE the activation energy is lower along the boundary. They span 0.29 eV, or 14% of the largest.", "with_the_segregation_energy_counted": {"about": "That difference plus the segregation energy is the change in the activation energy of the flux of Te, while it's dilute and in equilibrium with the perfect crystal. A strongly bound one soon fills its sites, and then gains less.", "easiest_direction_less_the_perfect_crystal_eV": {"r²SCAN": -3.31, "PBEsol": -3.26, "RPBE": -3.06}, "agreement": "The methods agree on the sign. In r²SCAN, PBEsol and RPBE that flux has a lower activation energy along the boundary. They span 0.25 eV, or 8% of the largest."}, "log10_rates": {"about": "The common logarithm of (kT/h) exp(−E/kT), per second, with that activation energy as E. The prefactor is assumed, and entropies and correlation are left out, so it may be off by a few powers of ten.", "at_100_C": {"easiest direction": {"r²SCAN": -16.1, "PBEsol": -12.1, "RPBE": -12.1, "spread": 4.0}, "perfect crystal": {"r²SCAN": -42.2, "PBEsol": -40.3, "RPBE": -36.4, "spread": 5.8}}, "at_400_C": {"easiest direction": {"r²SCAN": -2.9, "PBEsol": -0.7, "RPBE": -0.7, "spread": 2.2}, "perfect crystal": {"r²SCAN": -17.4, "PBEsol": -16.4, "RPBE": -14.2, "spread": 3.2}}}}, "structures": {"of": "Te in place of Mo, with one Mo vacancy, at the boundary, relaxed in r²SCAN", "cell_A": [[8.9117, 0.0, 0.0], [4.4559, 7.7178, 0.0], [0.0, 0.0, 27.8113]], "boundary_at_z_A": 13.91, "symbols": "Mo Mo Mo Mo Mo Mo Mo Mo Mo Mo Mo Mo Mo Mo Mo Mo Mo Mo Mo Mo Mo Mo Mo Mo Mo Mo Mo Mo Mo Mo Mo Mo Mo Mo Mo Mo Mo Mo Mo Mo Mo Mo Mo Mo Mo Mo Mo Mo Mo Mo Mo Mo Mo Mo Mo Mo Mo Mo Mo Mo Mo Mo Mo Mo Mo Mo Mo Mo Mo Mo Mo Mo Mo Mo Mo Mo Mo Mo Mo Mo Mo Mo Mo Mo Mo Mo Mo Mo Mo Mo Mo Mo Mo Mo Mo Mo Mo Mo Mo Mo Mo Mo Mo Mo Mo Mo Mo Mo Mo Mo Mo Mo Mo Mo Mo Mo Mo Mo Te", "lowest_form_A": [[3.34, 1.93, 0.01], [1.06, 0.78, 1.22], [5.52, 3.34, 1.92], [5.62, 3.09, 25.91], [1.17, 0.51, 26.6], [5.57, 5.79, 0.01], [3.29, 4.64, 1.22], [7.74, 7.2, 1.92], [7.85, 6.95, 25.91], [3.4, 4.37, 26.6], [7.8, 1.93, 0.01], [5.51, 0.78, 1.22], [9.97, 3.34, 1.92], [10.08, 3.09, 25.91], [5.63, 0.51, 26.6], [10.03, 5.79, 0.01], [7.74, 4.64, 1.22], [12.2, 7.2, 1.92], [12.31, 6.95, 25.91], [7.85, 4.37, 26.6], [3.28, 2.06, 2.86], [1.06, 0.76, 3.8], [5.52, 3.34, 4.69], [3.28, 2.04, 5.6], [1.06, 0.75, 6.53], [5.51, 3.33, 7.44], [3.29, 2.04, 8.35], [1.06, 0.75, 9.26], [5.52, 3.31, 10.18], [3.28, 2.02, 11.1], [1.06, 0.73, 12.02], [5.52, 3.3, 12.94], [3.32, 1.95, 13.8], [3.35, 1.8, 16.76], [5.67, 3.12, 17.49], [1.17, 0.55, 18.61], [3.42, 1.84, 19.46], [5.63, 3.11, 20.33], [1.17, 0.54, 21.29], [3.41, 1.82, 22.21], [5.62, 3.1, 23.12], [1.17, 0.53, 24.03], [3.4, 1.8, 24.96], [5.51, 5.92, 2.86], [3.29, 4.62, 3.8], [7.74, 7.2, 4.69], [5.52, 5.91, 5.6], [3.29, 4.61, 6.52], [7.74, 7.18, 7.44], [5.52, 5.89, 8.35], [3.29, 4.6, 9.29], [7.74, 7.17, 10.17], [5.52, 5.89, 11.1], [3.28, 4.59, 11.97], [7.77, 7.14, 12.88], [5.57, 5.86, 13.81], [7.8, 7.11, 15.4], [3.3, 6.98, 15.34], [5.67, 5.82, 16.77], [7.86, 6.97, 17.83], [3.4, 4.41, 18.57], [5.63, 5.67, 19.46], [7.86, 6.96, 20.42], [3.41, 4.39, 21.27], [5.63, 5.66, 22.21], [7.86, 6.95, 23.13], [3.4, 4.38, 24.03], [5.63, 5.66, 24.96], [7.74, 2.06, 2.86], [5.52, 0.76, 3.8], [9.97, 3.34, 4.69], [7.74, 2.05, 5.6], [5.52, 0.75, 6.52], [9.98, 3.33, 7.44], [7.74, 2.04, 8.35], [5.52, 0.75, 9.26], [9.96, 3.3, 10.16], [7.73, 2.03, 11.11], [5.53, 0.75, 12.0], [9.95, 3.32, 12.85], [7.74, 2.01, 13.92], [10.11, 3.35, 15.35], [5.59, 0.78, 14.9], [7.86, 1.87, 16.68], [10.06, 3.1, 17.78], [5.64, 0.56, 18.52], [7.83, 1.84, 19.44], [10.08, 3.11, 20.4], [5.63, 0.54, 21.29], [7.85, 1.82, 22.21], [10.09, 3.1, 23.13], [5.63, 0.53, 24.03], [7.86, 1.8, 24.96], [9.97, 5.92, 2.86], [7.74, 4.62, 3.8], [12.2, 7.2, 4.69], [9.97, 5.9, 5.6], [7.74, 4.61, 6.52], [12.2, 7.18, 7.44], [9.97, 5.89, 8.35], [7.74, 4.6, 9.26], [12.2, 7.18, 10.15], [9.96, 5.89, 11.08], [7.73, 4.57, 12.0], [12.18, 7.17, 12.85], [9.94, 5.89, 13.77], [14.44, 8.42, 14.77], [7.72, 4.48, 14.92], [10.04, 5.77, 16.66], [12.32, 7.01, 17.79], [7.85, 4.39, 18.53], [10.09, 5.68, 19.47], [12.31, 6.98, 20.4], [7.85, 4.38, 21.29], [10.09, 5.67, 22.22], [12.31, 6.95, 23.13], [7.86, 4.38, 24.03], [10.09, 5.66, 24.96], [3.95, 4.17, 15.34]], "top_of_the_easiest_route_A": [[3.34, 1.93, 0.01], [1.06, 0.78, 1.22], [5.52, 3.34, 1.92], [5.62, 3.09, 25.91], [1.17, 0.51, 26.6], [5.57, 5.79, 0.01], [3.29, 4.64, 1.22], [7.74, 7.2, 1.92], [7.85, 6.95, 25.91], [3.4, 4.37, 26.6], [7.8, 1.93, 0.01], [5.51, 0.78, 1.22], [9.97, 3.34, 1.92], [10.08, 3.09, 25.91], [5.63, 0.51, 26.6], [10.03, 5.79, 0.01], [7.74, 4.64, 1.22], [12.2, 7.2, 1.92], [12.31, 6.95, 25.91], [7.85, 4.37, 26.6], [3.29, 2.06, 2.87], [1.07, 0.76, 3.8], [5.52, 3.34, 4.7], [3.3, 2.05, 5.61], [1.07, 0.76, 6.52], [5.53, 3.32, 7.45], [3.3, 2.04, 8.36], [1.08, 0.74, 9.27], [5.53, 3.32, 10.21], [3.34, 2.06, 11.11], [1.08, 0.74, 11.94], [5.62, 3.24, 13.05], [3.35, 1.93, 13.86], [3.44, 1.84, 16.74], [5.63, 3.11, 17.65], [1.14, 0.55, 18.56], [3.39, 1.83, 19.46], [5.62, 3.1, 20.38], [1.16, 0.53, 21.28], [3.39, 1.81, 22.21], [5.62, 3.09, 23.12], [1.16, 0.52, 24.02], [3.4, 1.8, 24.95], [5.52, 5.92, 2.87], [3.29, 4.62, 3.8], [7.75, 7.2, 4.7], [5.52, 5.9, 5.61], [3.3, 4.61, 6.53], [7.75, 7.19, 7.44], [5.53, 5.89, 8.36], [3.31, 4.6, 9.28], [7.76, 7.17, 10.14], [5.52, 5.84, 11.12], [3.32, 4.58, 12.16], [7.75, 7.19, 12.7], [5.6, 5.84, 13.86], [7.87, 6.99, 15.14], [4.3, 3.92, 15.31], [5.64, 5.66, 16.74], [7.85, 6.98, 17.69], [3.38, 4.4, 18.52], [5.61, 5.68, 19.47], [7.85, 6.96, 20.38], [3.39, 4.39, 21.28], [5.62, 5.67, 22.21], [7.85, 6.95, 23.11], [3.39, 4.38, 24.03], [5.63, 5.66, 24.95], [7.74, 2.06, 2.87], [5.52, 0.76, 3.8], [9.98, 3.34, 4.69], [7.75, 2.05, 5.6], [5.53, 0.76, 6.53], [9.98, 3.32, 7.45], [7.75, 2.04, 8.37], [5.53, 0.75, 9.27], [10.0, 3.32, 10.18], [7.74, 2.04, 11.08], [5.53, 0.74, 12.02], [9.94, 3.26, 12.78], [7.82, 1.95, 13.87], [10.33, 3.5, 15.22], [5.65, 0.76, 15.56], [7.82, 1.86, 16.68], [10.04, 3.14, 17.72], [5.62, 0.55, 18.56], [7.84, 1.82, 19.46], [10.07, 3.11, 20.38], [5.62, 0.53, 21.29], [7.84, 1.81, 22.2], [10.08, 3.09, 23.12], [5.62, 0.52, 24.02], [7.85, 1.8, 24.96], [9.97, 5.92, 2.86], [7.75, 4.62, 3.8], [12.2, 7.19, 4.69], [9.98, 5.9, 5.61], [7.75, 4.61, 6.53], [12.21, 7.19, 7.45], [9.99, 5.89, 8.36], [7.76, 4.61, 9.27], [12.22, 7.16, 10.16], [10.01, 5.87, 11.12], [7.76, 4.59, 12.04], [12.22, 7.23, 12.76], [9.95, 5.86, 13.92], [12.15, 6.66, 15.17], [7.69, 4.31, 15.59], [9.99, 5.75, 16.76], [12.27, 6.99, 17.7], [7.83, 4.4, 18.57], [10.08, 5.68, 19.45], [12.3, 6.96, 20.38], [7.85, 4.39, 21.29], [10.07, 5.67, 22.21], [12.31, 6.95, 23.12], [7.85, 4.38, 24.02], [10.08, 5.66, 24.95], [1.08, 0.65, 15.46]]}, "run_times": ["search for forms and paths on the learned potential PET-MAD, 18 runs (119 to 129 atoms): 1 to 4,151 s each on 8 vCPUs (AMD EPYC 9755).", "search for forms and paths on the learned potential PET-MAD, 2 runs (119 to 121 atoms): 2,025 to 3,567 s each on 16 vCPUs (AMD EPYC 9755).", "force constants on the learned potential PET-MAD, from which DFT's optimiser starts, 15 runs (119 to 121 atoms): 42 to 301 s each on 8 vCPUs (AMD EPYC 9755).", "r²SCAN relaxations of forms, paths and saddles in the DFT code, 16 runs (119 to 121 atoms): 17 to 230 s each on one H100.", "r²SCAN single point, with a search for lower electronic states, in the DFT code, 24 runs (119 to 128 atoms): 32 to 56 s each on one H100.", "PBEsol stresses of the perfect crystal, for its lattice, in the DFT code (1 atoms): 5 s on 16 vCPUs (AMD EPYC).", "PBEsol single point, with a search for lower electronic states, in the DFT code, 14 runs (119 to 128 atoms): 20 to 26 s each on one H100.", "RPBE stresses of the perfect crystal, for its lattice, in the DFT code (1 atoms): 4 s on 16 vCPUs (AMD EPYC).", "RPBE single point, with a search for lower electronic states, in the DFT code, 14 runs (119 to 128 atoms): 16 to 72 s each on one H100.", "r²SCAN single point, with a search for lower electronic states, in the DFT code, 2 runs (120 to 128 atoms): 265 to 537 s each on 16 vCPUs (AMD EPYC).", "PBEsol single point, with a search for lower electronic states, in the DFT code, 2 runs (120 to 128 atoms): 143 to 201 s each on 16 vCPUs (AMD EPYC).", "RPBE single point, with a search for lower electronic states, in the DFT code, 2 runs (120 to 128 atoms): 108 to 193 s each on 16 vCPUs (AMD EPYC).", "r²SCAN relaxations of forms, paths and saddles in the DFT code, 5 runs (127 to 128 atoms): 439 to 1,162 s each on 8 vCPUs (AMD EPYC 9755)."]}